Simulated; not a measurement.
{"step": "CF2C(O)CC(CF3)O* → CC(CF3)O* + CF2CO*", "face": "Rh(211)", "about": "Part of a network of reactions for the thermal atomic layer deposition of Rh on itself. The slab was cut from the crystal at rev-vdW-DF2's lattice (a = 3.811 Å), and is 8.4 Å thick, with its lowest 50% of atoms held. It has (111) terraces three atoms wide, between (100) steps. In rev-vdW-DF2's tests of this slab with Cl, CO and an adatom, a finer k-mesh than the energies' moved an energy of adsorption by up to 0.02 eV (1.3%), a wider cell (where the site was the same) by 0.006 eV (0.4%), and more held layers by 0.03 eV (1.7%), where the percentages are of those energies' mean size. The clean slab has no moment in rev-vdW-DF2, but r²SCAN+rVV10 has a magnetic state that is 2 meV an atom lower, which isn't used.", "method": "Plane-wave PAW DFT in our DFT code. rev-vdW-DF2 made the structures and vibrations, from starts that learned potentials proposed, and r²SCAN+rVV10, optB88-vdW and RPBE are single points on those structures. optB88-vdW is close kin to rev-vdW-DF2, so their agreement shows little, and RPBE has no dispersion, so it binds large fragments too weakly. A star marks what is adsorbed. Each fragment is alone in its cell on a clean face, where a film that grows is crowded and rough. Energies are electronic, with no zero-point energy unless they say so. The slab is Rh120, with its lowest 60 atoms held, in a cell of 1.78 nm² by 25 Å, with a dipole correction. Its k-mesh is 2×2 shifted for structures and 2×2 shifted for energies, which are extrapolated from a Gaussian smearing of 0.2 eV. Each energy had a search for lower electronic states. rev-vdW-DF2's also tested for a magnet, and the other methods have spin only where it found one. Wavenumbers are with the slab held still, so by the reduced mass the stretch of a bond to one of its atoms is too low, by up to about half where that atom is much the lighter. Reactants and products are each at their lowest found, and apart, from runs that aren't among those timed here. Atoms count as bonded within 1.22 times the sum of their covalent radii plus 0.1 Å, and hollows of different stacking aren't told apart.", "search": "The learned potential PET-MAD began 18 scans and 40 guesses with the bonds half made, and refined the lowest, which it also tried at 24 other places. Another learned potential climbed from 32 copies of the lowest tops. DFT tried 3 of the lowest paths, and a lower one may exist. Moves between sites and conformers are taken to be faster than the step. One calculator jumped between all these structures, which is the likely cause of any warning on its trajectory's energy.", "known_errors": ["Against 15 barriers of small molecules on Ru, Rh, Ir and NiAl, derived from measurements (three are those of functionals that match molecular beams, one of them RPBE), the mean absolute error was 0.41 eV (46% of the mean size) in rev-vdW-DF2, 0.50 (55%) in r²SCAN+rVV10, 0.35 (39%) in optB88-vdW and 0.16 (18%) in RPBE. On average rev-vdW-DF2 put the 7 from the gas 0.56 eV (77%) too low, the 5 splittings on the surface 0.29 eV (31%) too low and the 3 recombinations 0.28 eV (22%) too high. In rev-vdW-DF2, 29 differences between them of over 0.2 eV (0.87 on average) were 58% off, and 86% had the right sign. So rev-vdW-DF2 missed our pass mark (0.2 eV and 25%, with differences under 50% off and 85% right in sign). RPBE met it. Trends between faces are barely tested. No measured case had a halogen, a precursor or a large ligand, or was on Mo or a silicide.", "A random 162 steps were searched again on PET-MAD alone, about three times as hard and from another seed. In rev-vdW-DF2 its top was over 0.1 eV lower (about 14% of a typical barrier) in 24, and that much higher in 11. Only 10 of the lower ones were converged saddles that lead to the products, and those were at most 0.5 eV lower.", "As a test of the program alone, VASP made r²SCAN+rVV10 single points on the same structures for 1099 steps of smaller fragments without spin. Its barriers differed from our DFT code's by a mean 0.004 eV (0.6% of their mean size), and by at most 0.03."], "outcome": "The top is a saddle that was converged on DFT's forces, with a negative curvature along its mode. DFT relaxations from its two sides gave the structures before and after it. Those could stop at 0.05 eV/Å, so either may be a shelf and no true minimum.", "top_above_the_reactants_eV": {"rev-vdW-DF2": 0.94, "r²SCAN+rVV10": 0.96, "optB88-vdW": 0.98, "RPBE": 1.06, "range": "0.12 eV, 12% of their mean size (0.04 eV without RPBE)"}, "reaction_energy_eV": {"rev-vdW-DF2": -0.74, "r²SCAN+rVV10": -0.94, "optB88-vdW": -0.6, "RPBE": -0.52, "range": "0.42 eV, 60% of their mean size (0.34 eV without RPBE)", "signs": "agree"}, "rates": {"about": "By transition-state theory, at kT/h over the highest in free energy of the top and the two sides, with no tunnelling, diffusion or count of equivalent paths. Where two fragments meet, a constant is per site, and is to be multiplied by both coverages. The adsorbate's atoms vibrate harmonically on a rigid slab, with imaginary modes and those under 50 cm⁻¹ raised to that, which understates the entropy of what is loosely bound.", "°C": [200, 300, 400], "forward": {"rev-vdW-DF2_zero_point_change_to_the_top_eV": -0.06, "rev-vdW-DF2_prefactor_over_the_top_at_300_°C_per_s": "7.3e+12", "log10_rate_constant_per_s": {"rev-vdW-DF2": [3.5, 5.2, 6.4], "r²SCAN+rVV10": [3.3, 5.0, 6.2], "optB88-vdW": [3.0, 4.8, 6.1], "RPBE": [2.2, 4.1, 5.5], "range": [1.3, 1.1, 0.9], "range_without_RPBE": [0.5, 0.4, 0.3]}}, "backward": {"rev-vdW-DF2_zero_point_change_to_the_top_eV": 0.0, "rev-vdW-DF2_prefactor_over_the_top_at_300_°C_per_s": "1.2e+13", "log10_rate_constant_per_s": {"rev-vdW-DF2": [-4.8, -1.6, 0.6], "r²SCAN+rVV10": [-7.1, -3.6, -1.1], "optB88-vdW": [-3.8, -0.8, 1.3], "RPBE": [-3.8, -0.8, 1.3], "range": [3.3, 2.8, 2.4], "range_without_RPBE": [3.3, 2.8, 2.4]}}}, "in_rev-vdW-DF2": {"apart": {"CF2C(O)CC(CF3)O*": "O to 1 Rh (×2); C to 2 Rh; C to 1 Rh (×2)", "CC(CF3)O*": "C to 3 Rh; C to 1 Rh; O to 2 Rh", "CF2CO*": "O to 2 Rh; C to 3 Rh; C to 1 Rh"}, "along_the_path": {"before": {"eV_against_the_top_on_the_structures_mesh": -0.56, "parting_C2–C3_Å": 1.47, "bonded": "O to 1 Rh (×2); C to 1 Rh (×3); C to 3 Rh"}, "top": {"eV_against_the_top_on_the_structures_mesh": 0.0, "parting_C2–C3_Å": 1.98, "bonded": "O to 1 Rh (×2); C to 1 Rh (×2); C to 3 Rh"}, "after": {"eV_against_the_top_on_the_structures_mesh": -1.21, "parting_C2–C3_Å": 3.04, "bonded": "O to 2 Rh (×2); C to 3 Rh (×2); C to 1 Rh (×2)"}}, "at_the_top": {"bonds_to_the_slab_Å": {"O1–Rh(s)": [2.08], "C2–Rh(s)": [2.03], "C3–Rh(s)": [1.95, 2.13, 2.2], "O5–Rh(s)": [2.05], "C10–Rh(s)": [2.03]}, "own_bonds_Å": {"O1–C2": 1.27, "C3–C4": 1.43, "C4–O5": 1.28, "C4–C6": 1.54, "C6–F7": 1.35, "C6–F8": 1.35, "C6–F9": 1.35, "C2–C10": 1.53, "C10–F11": 1.38, "C10–F12": 1.37}, "bader_charge_e": -1.17, "bader_charges_e": {"O1": -1.03, "C2": 0.72, "C3": -0.33, "C4": 0.8, "O5": -1.02, "C6": 1.78, "F7": -0.64, "F8": -0.61, "F9": -0.62, "C10": 1.03, "F11": -0.62, "F12": -0.62}, "work_function_eV": {"clean": 5.14, "with_it": 5.51}, "d_band_centre_of_the_bonded_atoms_when_clean_eV": -1.78, "largest_move_of_a_slab_atom_Å": 0.24, "wavenumbers_cm-1": "296i 22 51 72 79 91 153 161 184 211 226 237 253 276 347 370 414 461 472 484 521 551 582 655 701 757 821 855 958 1026 1072 1097 1123 1241 1322 1364", "structure_Å": "O1 0.00 0.00 1.50; C2 1.09 0.07 0.85; C3 1.94 -1.63 0.33; C4 1.59 -2.40 1.48; O5 0.43 -2.89 1.70; C6 2.57 -2.68 2.65; F7 3.81 -2.18 2.45; F8 2.09 -2.14 3.79; F9 2.68 -4.01 2.83; C10 2.19 1.05 1.25; F11 3.09 0.50 2.15; F12 1.63 2.12 1.91; Rh(s) -1.32 -0.76 0.08; Rh(s) 1.01 -0.29 -1.14; Rh(s) 1.59 -2.96 -1.29; Rh(s) 3.55 -1.20 -0.67; Rh(s) -0.67 -3.42 0.05; Rh(s) 2.95 1.49 -0.58"}}, "notes": ["Whatever has over nine atoms other than H is in a wider cell than the rest. Each energy is taken against its own cell's clean slab."], "run_times": ["a search for a fragment's poses with the learned potential PET-MAD (132 atoms): 1,877 s on 16 vCPUs (Intel Xeon).", "a search for a step's saddles with the learned potential PET-MAD (132 atoms): 1,219 s on 16 vCPUs (AMD EPYC).", "rev-vdW-DF2 search for a saddle and its ends in our DFT code, with the learned potential PET-MAD choosing the steps, 2 runs (132 atoms): 1,323 to 2,650 s each on 16 vCPUs (AMD EPYC, Intel Xeon).", "rev-vdW-DF2 relaxation of a slab in our DFT code (120 atoms): 124 s on 16 vCPUs (AMD EPYC).", "rev-vdW-DF2 single point on a slab in our DFT code, with a search for lower electronic states, 3 runs (120 to 132 atoms): 351 to 678 s each on 16 vCPUs (AMD EPYC, Intel Xeon).", "r²SCAN+rVV10 single point on a slab in our DFT code, with a search for lower electronic states, 2 runs (120 to 132 atoms): 295 to 647 s each on 16 vCPUs (AMD EPYC, Intel Xeon).", "optB88-vdW single point on a slab in our DFT code, with a search for lower electronic states, 2 runs (120 to 132 atoms): 85 to 145 s each on 16 vCPUs (AMD EPYC).", "RPBE single point on a slab in our DFT code, with a search for lower electronic states, 2 runs (120 to 132 atoms): 174 to 179 s each on 16 vCPUs (Intel Xeon).", "searches for saddles and their ends with a learned potential, and not DFT (132 atoms): 16 s on one shared H100.", "rev-vdW-DF2 force constants of an adsorbate by finite differences in our DFT code, 2 runs (132 atoms): 2,169 to 5,286 s each on 16 vCPUs (AMD EPYC, Intel Xeon)."]}